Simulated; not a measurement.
{"reaction": "ZnCl2(NHMe2) → ZnCl2 + HNMe2", "what": "Loss of NHMe2 from dichloro(dimethylamine)zinc as a neutral molecule, in the gas", "ligands": {"NHMe2": "dimethylamine"}, "about": "Each species is calculated as one uncharged molecule in vacuum, in its lowest form found, whatever its form in a real solid, liquid or vapour. Molecules are chosen to fill series, and some have never been made.", "series": ["Loss of NHMe2 from MCl2(NHMe2) as a neutral molecule, in the gas", "Loss of L from ZnCl2L as a neutral molecule, in the gas", "Loss of NHMe2 from Zn(NHMe2)Z2 as a neutral molecule, in the gas"], "method": {"program": "The DFT code, in Gaussian basis sets, with all electrons and scalar relativity (X2C).", "structures": "Shapes, conformers and spins were searched with the learned potential OrbMol-v2. The lowest few of each spin were then relaxed in PBE0-D3(BJ), which also gave the harmonic vibrations. That used x2c-TZVPPall on C and H, and the energies' basis on other atoms.", "energies": "Single points on those structures, each with a search for lower electronic states, in x2c-TZVPPall (quadruple zeta from K on) with added diffuse functions, and with no counterpoise correction. Open shells are unrestricted, and so is a singlet where that lowers it. Each species has the spin that is lowest in ωB97M-V, which is the main method. ωB97M(2) is a double hybrid.", "CCSD(T)": "On restricted Hartree–Fock orbitals, in x2c-TZVPPall, plus MP2's change on going to x2c-QZVPPall with added diffuse functions. Hf to Hg instead have cc-pwCVTZ-PP and cc-pwCVQZ-PP, with core potentials. The valence is correlated, with any shells just under it, and the rest is frozen. It isn't extrapolated to a complete basis.", "thermal_terms": "An ideal gas at 1 bar, of rigid rotors with PBE0-D3(BJ)'s unscaled harmonic vibrations. The entropy of modes under about 100 cm⁻¹ is damped by Grimme's formula. Only one conformer counts, so entropies and free energies of floppy molecules are rough. All the methods share these terms, and the spin–orbit shift.", "charges_and_bond_orders": "Intrinsic charges and spin populations come from the DFT code's own form of intrinsic atomic orbitals, and bond orders are Wiberg–Mayer indices in similar orbitals.", "spin_orbit_coupling": "Only degenerate radicals' first-order lowering is counted, from their PBE0 orbitals, or for a free atom from the DFT code's built-in PBE atom."}, "check_against_measurements": "This reaction counts as unchecked, as the check had too few cases like it. On 25 measured binding enthalpies of neutral ligands (mostly CO on transition metals, and amines and ethers on group 13), ωB97M-V is off by a mean of 13 kJ/mol (12%), and misses the marks that were set beforehand.", "check_of_the_search": "Of 139 random reactions that were searched again, with 2.5 times the effort and other random starts, 0 of 263 species and 2 of 32 saddles came out over 4 kJ/mol lower. The largest fall in a barrier was 41 kJ/mol (13%). The reaction enthalpies moved by a mean of 0.1 kJ/mol (0.04%). That leaves out 1 whose repeat hadn't ended.", "products_less_reactants": {"enthalpy_at_298_K_kJ_per_mol": {"ωB97M-V": 100.5, "PBE0-D3(BJ)": 100.6, "r²SCAN-D4": 104.1, "ωB97M(2)": 105.4, "CCSD(T)": 113.3}, "agreement": "The 5 values agree on its sign. They span 13 kJ/mol, or 13% of ωB97M-V's.", "its_parts_kJ_per_mol": {"ωB97M-V electronic energy": 108.0, "spin–orbit shift": 0.0, "PBE0-D3(BJ) zero-point energy": -7.7, "heating to 298 K": 0.2}, "PBE0-D3(BJ)_entropy_at_298_K_J_per_mol_K": 136, "ωB97M-V_Gibbs_energy_at_1_bar_kJ_per_mol": {"298 K": 60, "500 K": 30, "700 K": 1}, "D3(BJ)_dispersion's_part_of_PBE0's_value_kJ_per_mol": 14.1}, "the_broken_bond_in_PBE0-D3(BJ)": {"ligand": "NHMe2", "distances_Å": {"Zn–N": 2.097}, "bond_order": 0.19, "relaxed_force_constant_N_per_m": 92, "ligand's_intrinsic_charge_e": 0.08, "ligand's_Bader_charge_e": 0.14, "electronic_energy_to_part_the_unrelaxed_fragments_kJ_per_mol": 139, "their_relaxation_afterwards_kJ_per_mol": {"the rest": -28, "the ligand": -2}}, "ceilings_on_the_rate": {"method": "A rough ceiling, as no path was searched: the equilibrium constant, times the rate at which the two products would rejoin if every collision of hard spheres 5 Å across did so, and at most kT/h. A barrier to rejoining, a change of spin or the need to line up makes the real rate lower, perhaps by powers of ten. It's the forward rate alone, in the high-pressure limit, so a small molecule at a reactor's pressure can be far slower, and a surface far faster. The rates aren't checked against measurements, and an error of 10 kJ/mol changes one 8-fold at 300 °C. The methods share their entropies, whose error can be tenfold too, and isn't in the spread.", "200 °C": {"log10_of_the_rate_per_s": {"ωB97M-V": 6.0, "PBE0-D3(BJ)": 6.0, "r²SCAN-D4": 5.6, "ωB97M(2)": 5.5, "CCSD(T)": 4.6}, "spread_across_methods_in_powers_of_ten": 1.4, "in_ωB97M-V": {"set_by": "the products' parting", "ΔH_kJ_per_mol": 99, "log10_of_the_prefactor_of_exp(−ΔH/RT)_per_s": 16.9}}, "300 °C": {"log10_of_the_rate_per_s": {"ωB97M-V": 8.0, "PBE0-D3(BJ)": 8.0, "r²SCAN-D4": 7.6, "ωB97M(2)": 7.5, "CCSD(T)": 6.8}, "spread_across_methods_in_powers_of_ten": 1.2, "in_ωB97M-V": {"set_by": "the products' parting", "ΔH_kJ_per_mol": 98, "log10_of_the_prefactor_of_exp(−ΔH/RT)_per_s": 16.9}}, "400 °C": {"log10_of_the_rate_per_s": {"ωB97M-V": 9.3, "PBE0-D3(BJ)": 9.3, "r²SCAN-D4": 9.0, "ωB97M(2)": 8.9, "CCSD(T)": 8.3}, "spread_across_methods_in_powers_of_ten": 1.0, "in_ωB97M-V": {"set_by": "the products' parting", "ΔH_kJ_per_mol": 97, "log10_of_the_prefactor_of_exp(−ΔH/RT)_per_s": 16.8}}}, "species": [{"species": "ZnCl2(NHMe2)", "name": "dichloro(dimethylamine)zinc", "formula": "C2H7Cl2NZn", "spin": "singlet", "starts_relaxed": {"by the learned potential": 40, "by DFT, until clearly higher": 2}, "in_PBE0-D3(BJ)": {"bonds_to_the_centre": [{"ligand": "Cl", "count": 2, "distances_Å": {"Zn–Cl": 2.131}, "bond_order": 0.43, "relaxed_force_constant_N_per_m": 204, "ligand's_intrinsic_charge_e": -0.73}, {"ligand": "NHMe2", "count": 1, "distances_Å": {"Zn–N": 2.097}, "bond_order": 0.19, "relaxed_force_constant_N_per_m": 92, "ligand's_intrinsic_charge_e": 0.08}], "angles_degrees": {"Cl–Zn–Cl": [147], "Cl–Zn–N": [106, 107]}, "centre's_charge_e": {"intrinsic": 1.37, "Bader": 1.13}, "dipole_moment_D": 6.24, "highest_filled_level_eV": -8.05, "orbital_gap_eV": 7.24, "zero_point_energy_kJ_per_mol": 257.3, "entropy_at_298_K_J_per_mol_K": 409, "strongest_harmonic_infrared_bands_[cm⁻¹,km/mol]": [[440, 77], [935, 54], [994, 69], [1505, 32], [3039, 68]], "atoms_Å": "Zn 0.000 0.000 0.000; Cl -2.068 -0.005 0.516; Cl 1.985 0.557 0.539; C 0.612 -0.034 -2.888; N 0.133 -0.961 -1.859; C 0.968 -2.161 -1.776; H 0.700 -0.526 -3.861; H -0.076 0.806 -2.976; H 1.590 0.345 -2.591; H -0.821 -1.231 -2.073; H 1.060 -2.655 -2.748; H 1.960 -1.876 -1.426; H 0.536 -2.861 -1.061"}}, {"species": "ZnCl2", "name": "zinc dichloride", "formula": "Cl2Zn", "spin": "singlet", "starts_relaxed": {"by the learned potential": 8, "by DFT, until clearly higher": 3}, "in_PBE0-D3(BJ)": {"bonds_to_the_centre": [{"ligand": "Cl", "count": 2, "distances_Å": {"Zn–Cl": 2.066}, "bond_order": 0.51, "relaxed_force_constant_N_per_m": 273, "ligand's_intrinsic_charge_e": -0.67}], "angles_degrees": {"Cl–Zn–Cl": [180]}, "centre's_charge_e": {"intrinsic": 1.34, "Bader": 1.11}, "dipole_moment_D": 0.0, "highest_filled_level_eV": -9.17, "orbital_gap_eV": 7.49, "zero_point_energy_kJ_per_mol": 6.6, "entropy_at_298_K_J_per_mol_K": 274, "strongest_harmonic_infrared_bands_[cm⁻¹,km/mol]": [[109, 24], [519, 76]], "atoms_Å": "Zn 0.000 0.000 0.000; Cl 1.932 -0.176 0.710; Cl -1.933 0.175 -0.709"}}, {"species": "HNMe2", "name": "dimethylamine", "formula": "C2H7N", "smiles": "CNC", "spin": "singlet"}], "run_times": ["search over shapes, conformers and spins, with the learned potential OrbMol-v2, 3 runs (3 to 13 atoms): 10 to 85 s each on 4 vCPUs (AMD EPYC, Intel Xeon).", "PBE0-D3(BJ) relaxations and vibrations, in the DFT code (13 atoms): 175 s on 8 vCPUs (AMD EPYC).", "single points in four functionals, with PBE0's charges and bond orders, in the DFT code (13 atoms): 98 s on 8 vCPUs (Intel Xeon).", "PBE0-D3(BJ) relaxations and vibrations, in the DFT code, 2 runs (3 to 10 atoms): 17 to 43 s each on 4 vCPUs (AMD EPYC).", "single points in four functionals, with PBE0's charges and bond orders, in the DFT code, 2 runs (3 to 10 atoms): 15 to 28 s each on 4 vCPUs (AMD EPYC).", "CCSD(T) in a triple-zeta basis, and MP2 in a quadruple-zeta one, in the DFT code (13 atoms): 130 s on 16 vCPUs (AMD EPYC).", "CCSD(T) in a triple-zeta basis, and MP2 in a quadruple-zeta one, in the DFT code (3 atoms): 9 s on 4 vCPUs (AMD EPYC).", "CCSD(T) in a triple-zeta basis, and MP2 in a quadruple-zeta one, in the DFT code (10 atoms): 11 s on 8 vCPUs (AMD EPYC).", "PBE0-D3(BJ) single points of the two unrelaxed fragments, in the DFT code (3 atoms): 9 s on 4 vCPUs (AMD EPYC)."]}